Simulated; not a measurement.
{"formula": "Mg3FeO6", "space_group": "R-3", "property": "band gap", "method": {"name": "HSE06, without phonons or spin–orbit coupling", "program": "The DFT code, with its own PAW data", "known_error": "In our tests on 44 magnetic insulators of 3d metals, HSE06 missed the measured gap, mostly an edge of absorption, by 0.7 eV on average, and was usually too wide."}, "notes": ["HSE06 can hold up moments and open a false gap in a compound that is really a metal, as many with one d electron or a mixed valence are.", "The remaining notes are on the crystal's structure and ground state.", "r²SCAN+U can choose the wrong magnetic order, or give one to a crystal that really has none."], "caution": "The crystal's structure or ground state is in some doubt; see the notes after the results.", "values": {"band_gap_eV": 0.21, "gap_type": null, "least_direct_gap_eV": null, "sizes_of_the_largest_moments_within_atomic_spheres_μB": {"Fe": 2.72, "O": 0.41}}, "structure": {"cell": {"a": 8.449, "c": 9.957}, "sites": [["Mg", "18f", 0.0418, 0.2657, 0.2028], ["Fe", "3a", 0, 0, 0], ["Fe", "3b", 0, 0, 0.5], ["O", "18f", 0.0275, 0.1969, 0.4005], ["O", "18f", 0.0276, 0.1854, 0.8884]], "relaxed_in": "r²SCAN+U (U = 2.5 eV on Fe)", "starting_structure": "a calculated one from the Open Quantum Materials Database"}, "ground_state": {"method": "r²SCAN+U", "program": "dft", "energy_above_hull_meV_per_atom": 186, "band_gap_eV": 0.0, "magnetic_order": "ferromagnetic"}, "notes_on_the_results": {"notes": ["By itself the majority spin has a gap of 2.94 eV, and the minority spin one of 0.21.", "The band edges were sought over the whole zone, but the least direct gap wasn't.", "HSE06's state is the lowest that the DFT code found in a search among other orbitals, spin states and valences, in the ground state's cell and magnetic order.", "It lies 5.9 meV per atom below the state that HSE06 reaches without a search, which has no gap.", "Atoms of O whose moments are alike in size in r²SCAN+U, at about 0.13 μB, have from 0.07 to 0.41 μB in it.", "Its electrons have less symmetry than the structure, which wasn't relaxed in that state.", "A distortion would probably widen the gap.", "The search can miss a lower state, and doesn't try orders of the charges or orbitals that need a larger cell.", "The gap is from a k-mesh of 81 points, and changes by under 1% on one of 288.", "The remaining notes are on the crystal's structure and ground state.", "The gap depends on the magnetic order: on the k-points of the final runs in r²SCAN+U, an order with opposed spins at +5.6 meV per Fe has a gap of about 0.3 eV, where the given order has none.", "The Fe ions lie on a symmetry axis and, by a rough count from the net moment, may have their d level partly filled. Uniform strains that split it led to no clearly lower state, but no run started from a Jahn–Teller distortion that alternates from ion to ion. So r²SCAN+U could have missed a gap that needs such a distortion, or an order of the orbitals or charges.", "The crystal comes out as a metal with its U, which suits insulators: a U favours moments, and an order of charges or orbitals that would open a gap can be missed."]}, "run_times": {"this_property": ["HSE06 single point (20 atoms, 81 k-points, spin-polarised): 53 s on 16 vCPUs (Intel Xeon).", "HSE06 search for a lower state of the electrons (20 atoms, 81 k-points, spin-polarised): 28 min on 16 vCPUs (Intel Xeon).", "HSE06 single point with a search for the band edges (20 atoms, 81 k-points, spin-polarised): 2.2 min on 16 vCPUs (Intel Xeon).", "HSE06 single point with a search for the band edges, on a denser k-mesh (20 atoms, 288 k-points, spin-polarised): 14 min on 16 vCPUs (Intel Xeon).", "Together these used 12 vCPU-hours."]}}